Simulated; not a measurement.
{"formula": "Mg4Rh2AgAu", "space_group": "R-3m", "property": "Bader charges", "method": {"name": "r²SCAN, with Bader's analysis of the density", "program": "our DFT code", "known_error": "In our tests on over 100 crystals, our DFT code's and VASP's mean charges of an element differed by 0.01 e in the median, and by about 0.3 e at most, in perchlorates, where our DFT code's match a calculation with all the electrons."}, "notes": ["A Bader charge is not an oxidation state: in a salt it's usually smaller, and in an alloy it also counts how the atoms share the space.", "Our own script averages the atoms' charges, and gives any maximum of the density on a bond between two like atoms of a non-metal or metalloid to those atoms.", "Electrons between the atoms, as in an electride, count as an atom's unless the density has a maximum there.", "The values leave out spin–orbit coupling."], "structure": {"cell": {"a": 4.483, "c": 21.971}, "sites": [["Mg", "6c", 0, 0, 0.1254], ["Mg", "6c", 0, 0, 0.3754], ["Rh", "6c", 0, 0, 0.2501], ["Ag", "3a", 0, 0, 0], ["Au", "3b", 0, 0, 0.5]], "relaxed_in": "r²SCAN", "starting_structure": "a calculated one from the Alexandria database"}, "values": {"mean_charges_e": {"Mg": 1.59, "Rh": -1.69, "Ag": -1.21, "Au": -1.78}, "mean_basin_volumes_Å3": {"Mg": 5.4, "Rh": 26.6, "Ag": 24.5, "Au": 28.0}}, "ground_state": {"method": "r²SCAN", "program": "our DFT code", "energy_above_hull_meV_per_atom": 28, "magnetic_order": "none"}, "run_times": {"this_property": ["Our DFT code, r²SCAN single point with Bader charges (8 atoms, 864 k-points): 23 s on 4 vCPUs (AMD EPYC)."]}}